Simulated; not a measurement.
{"formula": "CsSb2S4", "space_group": "P-1", "property": "lattice thermal conductivity", "of": {"temperature_K": 300}, "method": {"name": "the phonons' Boltzmann equation with three-phonon, four-phonon and isotope scattering, and wave-like tunnelling between branches, on forces from r²SCAN+rVV10", "program": "The DFT code, phono3py 4.13 and FourPhonon 1.3, with our own scripts for the force constants", "known_error": "In our test of r²SCAN near 300 K on 7 crystals with such strongly damped phonons, it was typically a factor of 1.4 from the measured value, and mostly too low."}, "notes": ["The crystal is taken as perfectly ordered, and any mixing of its elements on one kind of site, as in a solid solution, would usually lower the conductivity, and greatly if their masses differ widely.", "The conductivity is a mean over directions, for the perfect lattice as it is at 0 K, whether or not that survives to this temperature.", "The force constants were fitted to the forces in 142 randomly displaced supercells, with Born charges found by perturbation theory with r²SCAN.", "The strongest bonds set the cubic forces' share, which says little of a loosely held atom.", "The carriers' medians are weighted by the heat that each mode carries, and that of the free path needn't be the product of the other two. These medians follow whichever modes still carry the heat, so more scattering can raise them.", "The carriers' speed along a direction is only its part that way, and the figures that name no direction are of the mean.", "Branches are counted from the lowest at each wavevector.", "The phonons' mesh has 567 wavevectors, and a listed mode's share of the heat is that of all its equivalent wavevectors together. The modes nearest Γ also stand for the longer waves that the mesh misses, so their shares, and those of the lowest frequencies, depend on the mesh.", "Tunnelling between branches is in the conductivity, and is left out of the shares of the heat and of the medians.", "An element's sites are numbered in the order in which the structure lists them.", "Wavevectors q are in the reciprocal axes of the conventional cell.", "The values leave out spin–orbit coupling.", "The remaining notes are on the crystal's structure and ground state.", "The gap in r²SCAN+rVV10 is typically 20 to 30% too narrow, by our tests."], "caution": "Some of these results are doubtful; see the notes after them.", "values": {"conductivity_W_per_m_K": 0.98, "conductivity_by_axis_W_per_m_K": {"a": 0.75, "b": 1.4, "c": 0.83}, "principal_conductivities_W_per_m_K": [0.55, 1.0, 1.4], "isotopically_pure_conductivity_W_per_m_K": 0.98, "conductivity_in_100_nm_grains_W_per_m_K": 0.78, "conductivity_by_axis_within_one_100_nm_grain_W_per_m_K": {"a": 0.59, "b": 1.1, "c": 0.68}, "frequency_below_which_heat_is_carried_in_100_nm_grains_cm-1": {"50%": 30, "90%": 112}, "percent_of_heat_by_the_lowest_three_branches_in_100_nm_grains": 69, "lattice_thermal_diffusivity_mm2_per_s": 0.71, "isochoric_heat_capacity_MJ_per_m3_K": 1.37, "heat_carriers": {"median_free_path_nm": 19, "median_speed_km_per_s": 1.7, "median_lifetime_ps": 10, "percent_of_heat_capacity_that_carries_half_the_heat": 0.73}, "heat_carriers_along_the_best_direction": {"median_speed_km_per_s": 1.5, "median_lifetime_ps": 9.8, "percent_of_heat_capacity_that_carries_half_the_heat": 0.48}, "heat_carriers_along_the_worst_direction": {"median_speed_km_per_s": 0.96, "median_lifetime_ps": 9.3, "percent_of_heat_capacity_that_carries_half_the_heat": 0.49}, "frequency_below_which_heat_is_carried_cm-1": {"50%": 26, "90%": 88}, "percent_of_heat_by_frequency_cm-1": {"0 to 20": 34, "20 to 40": 40, "40 to 60": 10, "60 to 80": 6, "80 to 100": 3, "100 to 120": 1, "120 to 140": 1, "140 to 160": 2, "over 160": 4}, "percent_of_heat_by_branch": {"1": 25, "2": 29, "3": 22, "4": 2, "5": 2, "6": 2, "7 to 42": 19}, "modes_that_carry_the_most_heat": [{"branch": 2, "at": "q = (1/9, 0, 0)", "equivalent_wavevectors": 2, "frequency_cm-1": 12, "speed_km_per_s": 2.7, "lifetime_ps": 53, "percent_of_heat": 3.5}, {"branch": 2, "at": "q = (0, 0, 1/7)", "equivalent_wavevectors": 2, "frequency_cm-1": 10, "speed_km_per_s": 2.7, "lifetime_ps": 49, "percent_of_heat": 2.6}, {"branch": 3, "at": "q = (0, 0, 1/7)", "equivalent_wavevectors": 2, "frequency_cm-1": 16, "speed_km_per_s": 3.5, "lifetime_ps": 26, "percent_of_heat": 2.3}, {"branch": 3, "at": "q = (0, 1/9, 0)", "equivalent_wavevectors": 2, "frequency_cm-1": 20, "speed_km_per_s": 3.4, "lifetime_ps": 24, "percent_of_heat": 2.3}, {"branch": 3, "at": "q = (1/9, 0, 0)", "equivalent_wavevectors": 2, "frequency_cm-1": 15, "speed_km_per_s": 2.7, "lifetime_ps": 29, "percent_of_heat": 1.9}, {"branch": 1, "at": "q = (0, 1/9, 0)", "equivalent_wavevectors": 2, "frequency_cm-1": 10, "speed_km_per_s": 2.0, "lifetime_ps": 50, "percent_of_heat": 1.8}, {"branch": 3, "at": "q = (1/9, 1/9, 0)", "equivalent_wavevectors": 2, "frequency_cm-1": 23, "speed_km_per_s": 3.2, "lifetime_ps": 18, "percent_of_heat": 1.6}, {"branch": 1, "at": "q = (1/9, 0, 0)", "equivalent_wavevectors": 2, "frequency_cm-1": 10, "speed_km_per_s": 1.7, "lifetime_ps": 56, "percent_of_heat": 1.5}], "heat_capacity_weighted_anharmonic_linewidth_percent_of_frequency": 4.3, "cubic_forces_at_classical_thermal_displacements_percent_of_harmonic": 20, "four_phonon_percent_of_heat_carrying_phonons_scattering": 9, "tunnelling_percent_of_conductivity": 18}, "structure": {"cell": {"a": 6.383, "b": 6.738, "c": 9.598, "alpha": 80.46, "beta": 88.55, "gamma": 75.43}, "sites": [["Cs", "2i", 0.177, 0.1653, 0.0667], ["Sb", "2i", 0.1612, 0.1842, 0.5468], ["Sb", "2i", 0.4195, 0.5952, 0.6763], ["S", "2i", 0.0863, 0.4779, 0.7154], ["S", "2i", 0.2068, 0.8445, 0.4072], ["S", "2i", 0.3142, 0.928, 0.7644], ["S", "2i", 0.4084, 0.577, 0.0759]], "relaxed_in": "r²SCAN+rVV10", "starting_structure": "a calculated one from the Materials Project"}, "ground_state": {"method": "r²SCAN+rVV10", "program": "dft", "energy_above_hull_meV_per_atom": 0, "magnetic_order": "none"}, "notes_on_the_results": {"notes": ["The direction of the lowest principal value lies 40° from a.", "The conductivity would be 9% higher without four-phonon scattering, and unchanged in the relaxation-time approximation.", "Our own correction for the longest sound waves, which phono3py's mesh samples poorly, gives 12% of the conductivity.", "The grains' walls are taken to scatter every phonon. The conductivity in grains includes 0.17 W/(m K) of tunnelling, which was calculated again with the walls' scattering added to the modes' widths. The values by axis within one grain include tunnelling.", "Tunnelling isn't calculated again for the mean values without four-phonon scattering and with one isotope of each element, but is held at 0.17 W/(m K).", "By the fitted force constants, the lowest optical mode at Γ is 44 cm⁻¹, with 71% of its kinetic energy on Cs, 15% on Sb (13% on Sb1) and 13% on S; and the lowest mode of the waves that double the cell, at q = (1/2, 0, 1/2), is 21 cm⁻¹, with 72% of its kinetic energy on Sb (39% on Sb2 and 33% on Sb1) and 23% on S. Under 40 cm⁻¹ the fit can be off by tens of cm⁻¹, and can hide a weak instability. A mode can be low because its atoms are heavy, so these shares needn't show which atom is held most loosely.", "At 300 K its phonons are strongly damped. Heat then also shifts their frequencies, which is left out, and can change the value by a third or more.", "A separate calculation of its harmonic spectrum, by frozen waves, found no imaginary mode at its own wavevectors."]}, "run_times": {"this_property": ["Drawing of randomly displaced supercells: 2 s on 4 vCPUs (AMD EPYC).", "r²SCAN+rVV10 single point, 146 runs: from 12 s (42 atoms, 6 k-points) to 6.1 min (70 atoms, 2×2×2 k-mesh) on 4 vCPUs, summing to 2.0 h.", "r²SCAN DFPT permittivity and Born charges with their ground state (14 atoms, 40 k-points, further k-points of its own for the field's response): 4 s on one H100 GPU.", "phono3py and FourPhonon, phonon Boltzmann transport with three-phonon scattering and randomly sampled four-phonon processes, after a fit of force constants to given forces (14 atoms, 567 three-phonon q-points): 12 min on 16 vCPUs (AMD EPYC).", "Together these used 11 vCPU-hours and 4 s of an H100."]}}